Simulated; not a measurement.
{"formula": "ScNiPdSn", "space_group": "F-43m", "property": "plasma frequency and Fermi velocity", "method": {"name": "r²SCAN", "program": "The DFT code and BoltzTraP2 26.3.1", "known_error": "In our tests on 28 metals, its plasma frequencies missed the measured ones by 13% in the median and were mostly too high, most of all in the magnets Fe and FeSn, at 1.7 and 2.6 times the measured."}, "notes": ["BoltzTraP2 interpolated the bands from 256 irreducible k-points. The sums over the Fermi surface are at 300 K, without spin–orbit coupling. The plasma frequency is Drude's, unscreened. All electrons are taken to have one mean free path λ, which isn't calculated. Correlations that make electrons heavier are left out."], "structure": {"cell": {"a": 6.392}, "sites": [["Sc", "4a", 0, 0, 0], ["Ni", "4c", 0.25, 0.25, 0.25], ["Pd", "4d", 0.75, 0.75, 0.75], ["Sn", "4b", 0.5, 0.5, 0.5]], "relaxed_in": "r²SCAN", "starting_structure": "a calculated one from the Open Quantum Materials Database"}, "values": {"plasma_frequency_eV": 4.27, "rms_fermi_velocity_1e5_m_per_s": 4.89, "resistivity_times_mean_free_path_1e-16_ohm_m2": 13.8}, "ground_state": {"method": "r²SCAN", "program": "dft", "energy_above_hull_meV_per_atom": 35, "magnetic_order": "none"}, "notes_on_the_results": {"notes": ["On their own k-mesh, these sums have 0.48 states per eV and atom at the Fermi level."]}, "run_times": {"this_property": ["r²SCAN single point with band energies, 5 runs (4 atoms, 9×9×9 k-mesh): from 8 s (bands at 47 k-points) to 15 s (bands at 320 k-points) on 4 vCPUs (AMD EPYC), summing to 57 s.", "BoltzTraP2, band interpolation and Boltzmann transport, 3 runs (4 atoms, 4 bands): from 5 s (120 irreducible k-points) to 9 s (256 irreducible k-points) on 4 vCPUs (AMD EPYC), summing to 20 s.", "Together these used 5.1 vCPU-minutes."]}}